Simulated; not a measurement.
{"formula": "Rh2SnAs", "space_group": "Pmn2_1", "property": "Mössbauer parameters", "of": {"nucleus": "119Sn"}, "method": {"name": "r²SCAN", "program": "dft", "known_error": "In our tests its isomer shifts missed 27 measured ones by 0.12 mm/s on average, and its splittings were typically a quarter off, and too large for tin(II)."}, "notes": ["The parameters are for atoms at rest. Velocities are for the γ ray of 23.87 keV. The splitting has the sign of eQVzz, for the excited level's tabulated quadrupole moment Q of −132 mb (Stone, IAEA, INDC(NDS)-0833, 2021).", "The isomer shift is against CaSnO₃ or SnO₂, from the density at the nucleus by a straight line that is fitted to the measured shifts of 27 sites. How well it ranks similar crystals hasn't been tested.", "Spin–orbit coupling is left out, which can move the gradients at and beside Sn. In our tests it moved some heavy elements' by next to nothing, and Bi's in Bi₂Se₃ by over half.", "Where the asymmetry is near 1, the signs and Vzz's axis say little."], "values": {"sites": {"Sn": {"isomer_shift_mm_per_s": 1.71, "quadrupole_splitting_mm_per_s": 1.15, "Vzz_1e21_V_per_m2": -12.1, "asymmetry": 0.97, "Vzz_axis": "towards a neighbouring Rh"}}}, "structure": {"cell": {"a": 3.697, "b": 5.792, "c": 6.321}, "sites": [["Rh", "2a", 0, 0.2293, 0], ["Rh", "2a", 0, 0.7638, 0.1004], ["Sn", "2a", 0, 0.552, 0.7141], ["As", "2a", 0, 0.0596, 0.3811]], "relaxed_in": "r²SCAN", "starting_structure": "a calculated one from the Open Quantum Materials Database"}, "ground_state": {"method": "r²SCAN", "program": "dft", "energy_above_hull_meV_per_atom": 48, "magnetic_order": "none"}, "notes_on_the_results": {"notes": ["By Löwdin's projections, Sn's valence shell holds 1.38 s and 2.56 p electrons, of which the p orbital along the axis of Vzz holds 0.92 electrons, and the two across it 0.82 each on average. These counts move charge from anions to cations, so they compare only between sites with like neighbours, and to about 0.03 electron. In our tests an imbalance of under 0.2 electron followed the gradient poorly. In a few test crystals an s electron was worth about +3.6 mm/s of shift, and a p electron −0.4.", "The remaining notes are on the crystal's structure and ground state.", "The crystal lies 48 meV per atom above another structure of this formula, one from Alexandria in space group P2_1/c."]}, "run_times": {"this_property": ["r²SCAN single point with electric field gradients, 2 runs (8 atoms): 20 s (1,344 k-points) and 35 s (2,904 k-points) on 16 vCPUs (Intel Xeon).", "r²SCAN single point (8 atoms, 648 k-points): 61 s on 4 vCPUs (Intel Xeon).", "Together these used 19 vCPU-minutes."]}}